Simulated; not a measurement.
{"material": "amorphous In₈₂Zn₁₂W₆ oxide", "nominal_atomic_percent": {"In": 32.41, "O": 60.47, "W": 2.37, "Zn": 4.74}, "how_its_cells_were_made": "The learned potential PET-MAD-S 1.6 cooled 6 melts of about 99 atoms (starting temperature 2900 to 3300 K) at 64 to 210 K/ps, with its pressure corrected to DFT's, to 45% of their starting temperature, and then to 300 K in a few ps. VASP, in r²SCAN+rVV10 without spin, then relaxed each glass's atoms and volume at 0 K. Springs kept the hot anions from pairing. So fast a quench leaves more disorder than a real glass has, and the composition may really crystallise or unmix.", "cell": "Number 5 of 6. One cell's values scatter about the glass's.", "atoms_in_the_cell": {"In": 32, "O": 61, "W": 3, "Zn": 4}, "structure": {"method": "A learned potential's quench, last relaxed in r²SCAN+rVV10 by our DFT code.", "cubic_cell_side_angstrom": 11.115, "positions_angstrom": {"In": [[1.99, 6.36, 10.92], [8.83, 0.47, 0.17], [7.26, 2.35, 2.15], [9.66, 8.89, 5.69], [10.71, 3.35, 0.92], [5.71, 1.57, 9.86], [7.78, 6.47, 7.86], [3.72, 9.07, 10.47], [4.01, 10.09, 3.93], [1.55, 7.72, 4.91], [7.1, 4.87, 4.6], [4.01, 5.29, 5.44], [1.54, 1.06, 4.23], [7.52, 6.52, 1.94], [2.46, 3.16, 10.55], [0.63, 0.05, 10.5], [8.68, 0.79, 7.99], [1.8, 4.32, 2.94], [6.17, 3.69, 7.52], [3.21, 0.78, 1.42], [1.39, 8.93, 1.87], [4.7, 11.04, 7.05], [5.05, 4.21, 1.33], [9.56, 7.53, 10.86], [10.36, 5.61, 4.25], [4.29, 2.54, 4.14], [9.48, 9.85, 2.69], [2.97, 2.73, 7.18], [6.54, 9.76, 1.48], [8.06, 4.03, 10.34], [6.66, 8.31, 4.95], [4.38, 7.05, 2.54]], "O": [[0.7, 1.33, 6.15], [9.56, 6.72, 8.89], [3.09, 8.26, 3.65], [8.36, 9.07, 9.77], [2.73, 6.69, 6.24], [7.47, 2.41, 8.77], [10.27, 10.46, 6.95], [5.58, 3.58, 5.36], [3.59, 7.2, 9.57], [1.09, 6.13, 3.61], [4.15, 4.6, 7.53], [3.66, 0.77, 5.06], [1.25, 5.92, 8.88], [3.86, 1.65, 10.78], [8.3, 2.92, 3.99], [8.43, 8.45, 1.38], [5.19, 9.67, 5.59], [1.05, 10.04, 8.76], [7.71, 4.8, 6.6], [10.81, 3.74, 3.05], [8.98, 1.66, 6.18], [7.01, 10.64, 7.85], [2.5, 2.32, 2.82], [4.71, 10.55, 2.03], [3.82, 5.0, 3.03], [7.87, 0.2, 2.08], [5.62, 6.44, 4.78], [2.29, 10.26, 0.25], [8.31, 9.64, 4.37], [4.94, 1.92, 7.81], [10.56, 1.12, 3.82], [0.42, 7.71, 0.34], [6.64, 5.2, 9.17], [5.17, 2.23, 2.34], [6.21, 7.9, 8.43], [6.13, 8.22, 2.89], [3.74, 4.76, 10.83], [3.03, 7.75, 1.05], [8.72, 5.72, 0.44], [8.51, 6.33, 3.86], [5.62, 6.27, 0.95], [1.33, 4.58, 0.8], [10.07, 3.75, 10.03], [8.02, 7.92, 6.45], [0.01, 8.84, 3.58], [10.87, 7.19, 5.97], [6.39, 3.09, 0.12], [4.79, 10.27, 9.03], [8.87, 2.45, 0.86], [10.51, 3.93, 5.61], [1.67, 9.66, 5.94], [5.79, 8.8, 10.88], [1.08, 1.83, 0.38], [2.65, 0.57, 7.55], [10.49, 10.47, 0.96], [6.83, 4.48, 2.55], [2.71, 3.54, 5.25], [1.62, 3.01, 8.67], [2.13, 10.71, 2.92], [9.96, 0.67, 9.56], [6.9, 0.01, 10.58]], "W": [[6.68, 9.41, 9.25], [9.81, 2.45, 4.83], [1.04, 10.82, 7.11]], "Zn": [[5.18, 6.12, 10.12], [3.05, 6.19, 8.03], [0.22, 4.28, 8.85], [11.09, 6.83, 7.81]]}}, "density": {"method": "The volume that VASP's r²SCAN+rVV10 gave after the learned potential's quench.", "known_error": "It was 4% from the measured density (root mean square) in 45 oxide glasses and dense films.", "g_per_cm3": 6.61}, "thermal_conductivity": {"method": "Calculated by the harmonic theory of Allen and Feldman, in r²SCAN+rVV10 without spin, by our plane-wave PAW DFT code. That relaxed the cell's atoms again at its volume, to 0.003 eV/Å, and found its force constants by perturbation theory, at 500 eV and Γ. They were interpolated to 4×4×4 wavevectors, with the long-ranged forces of the Born charges. A mode's diffusivity sums its couplings to the others by the heat flux, and we gave that sum's delta function a Gaussian's standard deviation of 0.97 meV, which is four spacings of the lower half of the modes. The modes have Bose–Einstein statistics, and the structure is frozen at every temperature. Anharmonicity, the long free paths of sound waves, any electrons' heat and a film's interfaces are left out.", "known_error": "It usually reads low, and it failed its check on films. For about 55 bulk oxide glasses at room temperature, it gave a median 0.8 of the measured value, and 0.65 to 1.1 for eight in ten. About a quarter of those were measured as diffusivities, which we multiplied by our own heat capacities. For 19 oxide and nitride films the median was 0.8 too, but that range was 0.5 to 1.6, and it predicted the changes between one laboratory's films no better than assuming none. In–Zn and In–Ga–Zn oxides read 0.45 to 0.75, and no oxide of Hf or Zr could be checked. Other temperatures are nearly unchecked, and the cold values can be much lower still, as Si₃N₄'s was at 100 K.", "at_300_k_w_per_m_k": 0.68, "along_x_y_and_z_at_300_k_w_per_m_k": [0.722, 0.646, 0.672], "by_temperature_w_per_m_k": {"100 K": 0.399, "150 K": 0.514, "200 K": 0.591, "250 K": 0.644, "300 K": 0.68, "400 K": 0.724, "500 K": 0.747, "600 K": 0.761}}, "dielectric_response": {"method": "Perturbation theory in r²SCAN+rVV10 by our DFT code, on a shifted 2×2×2 mesh, with the ions' part from the harmonic modes at Γ. One soft mode can dominate that part in a cell.", "known_error": "These weren't themselves checked against measurements. In 356 oxide cells both constants were a median 2% above those of a method in VASP, whose static constant erred by about 25% against measured oxides. That one was 1.6 to 1.8 times too high for five of nine films with much La or Zr, and only 0.4 to 0.6 of the four highest measured constants, those of Nb₂O₅, SrTa₂O₆, LaLuO₃ and a bismuth borate.", "electronic_dielectric_constant": 4.29, "static_dielectric_constant": 14.8, "mean_born_charges_e": {"In": 3.26, "O": -2.12, "W": 5.54, "Zn": 2.08}}, "notes_on_the_results": {"remarks": ["1 of the 6 melts showed Bragg peaks at first, and ended amorphous only when cooled again, faster."]}, "run_times": ["r²SCAN+rVV10 relaxation, perturbation theory with a field and Allen–Feldman sums in our DFT code (100 atoms): 656 s on 16 vCPUs (AMD EPYC)."]}